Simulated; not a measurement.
{"formula": "IrSb3S6", "space_group": "P2_1/m", "property": "effective masses", "method": {"name": "r²SCAN+rVV10 without spin–orbit coupling or phonons, as the bare bands' conductivity masses, averaged over each edge's carriers at 300 K", "program": "The DFT code and BoltzTraP2 26.3.1"}, "notes": ["A carrier's mass is the harmonic mean over directions.", "The distance to the next band is the least at one k-point, among the states within 0.1 eV of the edge.", "Coordinates of k are in the reciprocal axes of the conventional cell.", "The remaining notes are on the crystal's structure and ground state.", "Without spin–orbit coupling, a narrow gap in r²SCAN+rVV10 of a compound of Sb, Te, Hg or Tl can be too wide as well as too narrow."], "caution": "Some of these results are doubtful; see the notes after them.", "values": {"electron_mass_mₑ": 0.69, "electron_masses_by_direction_mₑ": {"along b": 0.53, "at 5° from a": 0.63, "at 5° from the normal to the ab plane": 1.2}, "electron_density_of_states_mass_mₑ": 1.9, "effective_density_of_conduction_states_at_300_K_per_cm3": 6.8e+19, "conduction_bottom_at": "near k = (0.5, 0.28, 0)", "distance_to_the_next_conduction_band_eV": 0.0, "hole_mass_mₑ": 0.96, "hole_masses_by_direction_mₑ": {"at 16° from the normal to the ab plane": 0.72, "along b": 0.83, "at 16° from a": 1.9}, "hole_density_of_states_mass_mₑ": 1.5, "effective_density_of_valence_states_at_300_K_per_cm3": 4.5e+19, "valence_top_at": "near k = (0.29, 0, 0.46)", "distance_to_the_next_valence_band_eV": 0.27}, "structure": {"cell": {"a": 8.81, "b": 3.704, "c": 13.868, "beta": 92.99}, "sites": [["Ir", "2e", 0.1659, 0.25, 0.0427], ["Sb", "2e", 0.3196, 0.25, 0.5308], ["Sb", "2e", 0.4943, 0.25, 0.8523], ["Sb", "2e", 0.9654, 0.25, 0.2831], ["S", "2e", 0.3201, 0.25, 0.1878], ["S", "2e", 0.5873, 0.25, 0.5921], ["S", "2e", 0.6763, 0.25, 0.0049], ["S", "2e", 0.692, 0.25, 0.3196], ["S", "2e", 0.9578, 0.25, 0.6038], ["S", "2e", 0.9874, 0.25, 0.9098]], "relaxed_in": "r²SCAN+rVV10", "starting_structure": "a calculated one from the Alexandria database"}, "ground_state": {"method": "r²SCAN+rVV10", "program": "dft", "energy_above_hull_meV_per_atom": 60, "magnetic_order": "none"}, "notes_on_the_results": {"notes": ["The gap of these bands, 0.74 eV, is well under HSE06's with spin–orbit coupling, 1.26, so their edges may be other states than the real ones, or have other shapes."], "on_the_method": {"known_error": "These bands' gap is far from HSE06's, which our tests don't cover, and a light band's mass can then be off by a factor of two or more."}}, "run_times": {"this_property": ["r²SCAN+rVV10 single point with band energies, 7 runs (20 atoms, 56 k-points): from 8 s (bands at 2 k-points) to 38 s (bands at 320 k-points) on 16 vCPUs (AMD EPYC), summing to 2.9 min.", "BoltzTraP2, band interpolation and Boltzmann transport (20 atoms, 5 bands, 792 irreducible k-points): 21 s on 4 vCPUs (AMD EPYC).", "Together these used 48 vCPU-minutes."]}}